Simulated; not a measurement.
{"formula": "Hf5ZrFe4", "space_group": "P4/mmm", "property": "orbital make-up of the electronic states", "method": {"name": "r²SCAN, with Löwdin's projections of the states", "program": "our DFT code", "known_error": "In our tests on 61 crystals, our DFT code and VASP agreed within 0.05 eV on a centre and 1 point on a share nine times in ten, but another choice of orbitals often changes a share by 10 to 60% of itself, and typically moves a centre by 0.1 eV, or by 0.3 for an early metal's d and 0.7 for a metal's p."}, "notes": ["Our DFT code projects the states on free atoms' orbitals, made orthogonal by Löwdin's method, and our own script averages over energy, so counts and shares are approximate.", "A shell's centre is the mean energy of the middle 80% of its filled states, over all its element's atoms, and its marks are the means around their 10% and 90% points. Its count includes its share of the bonds, so a formally empty shell has one too.", "Energies are from the Fermi level, and states are counted down to −12 eV, or −17 for Hf 5d and Zr 4d. A shell may have gaps between its marks, so its centre is a mean and needn't be a level. Weight in a distant band can pull a mark far out, and the centre too.", "Densities of states are of both spins, and are converged to about 5%, except beside narrow peaks and in dips. Those at the Fermi level are averaged over about 0.1 eV, so beside a steep edge they take in its tail.", "The rest of the states lies in shells that aren't named, such as most elements' outer s, or in no orbital, as between the atoms. Most metals' empty p shells aren't projected on, so their neighbours' counts and shares take in part of that weight.", "These states are calculated without spin–orbit coupling, which would split Hf 5d.", "The remaining notes are on the crystal's structure and ground state.", "r²SCAN puts the magnetic metals Cr, Fe and Co too low in energy beside many of their compounds, so one that has been made can seem unstable, most of all where that element is among its competing phases.", "r²SCAN can give a metal moments that are too large, or that the real one lacks, and can choose the wrong order."], "values": {"filled_shells": {"Hf 5d": {"electrons_per_atom": 3.1, "centre_eV": -2.12, "lower_mark_eV": -3.9, "upper_mark_eV": -0.6}, "Zr 4d": {"electrons_per_atom": 3.2, "centre_eV": -1.24, "lower_mark_eV": -3.0, "upper_mark_eV": -0.2}, "Fe 3d": {"electrons_per_atom": 6.9, "centre_eV": -1.55, "lower_mark_eV": -3.0, "upper_mark_eV": -0.6}}, "states_at_the_fermi_level_per_eV_per_atom": 0.67, "mean_states_per_eV_per_atom_in_ranges_from_the_fermi_level": {"−1.5 to 0 eV": 1.58, "−0.3 to 0 eV": 0.71, "0 to 0.3 eV": 0.6, "0 to 1.5 eV": 0.7}, "shares_at_the_fermi_level_percent": {"Hf 5d": 37, "Fe 3d": 26, "Zr 4d": 21, "the rest": 17}, "states_at_the_fermi_level_per_eV_per_atom_of_its_element": {"Hf 5d": 0.5, "Zr 4d": 1.37, "Fe 3d": 0.43}}, "structure": {"cell": {"a": 3.174, "c": 16.811}, "sites": [["Hf", "1a", 0, 0, 0], ["Hf", "2g", 0, 0, 0.1841], ["Hf", "2g", 0, 0, 0.3674], ["Zr", "1d", 0.5, 0.5, 0.5], ["Fe", "2h", 0.5, 0.5, 0.0926], ["Fe", "2h", 0.5, 0.5, 0.2784]], "relaxed_in": "r²SCAN", "starting_structure": "a calculated one from the Alexandria database"}, "ground_state": {"method": "r²SCAN", "program": "our DFT code", "energy_above_hull_meV_per_atom": 78, "magnetic_order": "antiferromagnetic"}, "notes_on_the_results": {"notes": ["Within 1.5 eV of the Fermi level the density of states, per eV and atom and averaged over about 0.1 eV, is highest (2.42) at −1.20 eV. It stays above half of that from −2.03 to −0.38 eV, which reaches beyond those 1.5 eV. Within 1.5 eV of the Fermi level it is lowest (0.55) at +0.35 eV."]}, "run_times": {"this_property": ["Our DFT code, r²SCAN single point with density of states (20 atoms, 363 k-points, 1,323-point k-mesh for the density of states, spin-polarised): 2.4 min on 16 vCPUs (AMD EPYC)."]}}